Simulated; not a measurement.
{"formula": "Bi3SCl7", "space_group": "P3m1", "property": "relaxed structure and formation energy", "method": {"name": "r²SCAN+rVV10", "program": "dft", "known_error": "On layered crystals in our tests, it missed measured formation enthalpies by 0.08 eV per atom and volumes by 1.9% on average. Its competing phases and elements may have used any of our builds. Put on one zero, their energies agreed within 0.13 meV per atom in nine of ten, but about one magnetic run in fifty ended in another state."}, "notes": ["The values with spin–orbit coupling rest on a further run, with no atom moved. All the others leave it out. In our tests on four compounds of Pb, formation energies lay 0.12 eV per atom below measured enthalpies on average without the coupling, and 0.03 below with it.", "The hull is built from a list of measured and predicted phases of these elements, in the same method. Most of those were relaxed by a learned potential and then loosely by DFT, which in a few left the potential's cell as it was.", "Without spin–orbit coupling, which lowers free atoms of Tl, Pb, Bi and Po, the cohesive energy is too high.", "A label such as Cl1 counts that element's sites, in the structure's order.", "The formation energy is relative to rhombohedral Bi, orthorhombic S₈ and Cl₂ molecules.", "Our list of phases has no other structure of this formula, so none was compared.", "Without spin–orbit coupling, the gap in r²SCAN+rVV10 of a compound of Pb, Bi or Po can be far wider than the real one, as it is in PbTe and Bi₂Te₃.", "With spin–orbit coupling a gap in r²SCAN+rVV10 is usually too narrow, so it needn't be nearer the real one than the gap without."], "structure": {"cell": {"a": 7.978, "c": 5.975}, "sites": [["Bi", "3d", 0.1621, 0.8379, 0], ["S", "1a", 0, 0, 0.2503], ["Cl", "1b", "1/3", "2/3", 0.7167], ["Cl", "3d", 0.4981, 0.5019, 0.2451], ["Cl", "3d", 0.8371, 0.1629, 0.7396]], "relaxed_in": "r²SCAN+rVV10", "before_relaxation": {"source": "a calculated one from the Alexandria database", "space_group": "P3m1", "cell": {"a": 8.144, "c": 6.865}, "sites": [["Bi", "3d", 0.1617, 0.8383, 0], ["S", "1a", 0, 0, 0.2186], ["Cl", "1b", "1/3", "2/3", 0.7554], ["Cl", "3d", 0.4934, 0.5066, 0.2143], ["Cl", "3d", 0.8411, 0.1589, 0.7726]]}}, "values": {"formation_energy_eV_per_atom": -1.078, "energy_above_hull_meV_per_atom": 43, "cohesive_energy_eV_per_atom": 2.89, "band_gap_eV": 2.83, "gap_is_direct": false, "least_direct_gap_eV": 3.08, "density_g_per_cm3": 4.57, "volume_Å3_per_atom": 29.94, "magnetic_order": "none", "formation_energy_with_spin_orbit_eV_per_atom": -0.968, "band_gap_with_spin_orbit_eV": 2.12, "least_direct_gap_with_spin_orbit_eV": 2.36, "dimensions_of_bonding": 2, "is_polar": true, "nearest_neighbours_Å": {"Bi–S": 2.69, "Bi–Cl": 2.73}, "neighbours": {"Bi": "1 S at 2.69 Å and 5 Cl (2 at 2.73, 2 at 2.75 and 1 at 2.91 Å) [BiSCl₅ octahedron, angles 87 to 94°]", "S": "3 Bi at 2.69 Å", "Cl1": "3 Bi at 2.91 Å", "Cl2": "2 Bi at 2.75 Å (97° apart)", "Cl3": "2 Bi at 2.73 Å (90° apart)"}, "shortest_distances_of_other_pairs_Å": {"Bi–Bi": 3.88}, "lowest_mixture_of_other_formulas": [{"formula": "BiCl3", "space_group": "Cmc2_1", "share_of_atoms": 0.727, "formation_energy_eV_per_atom": -1.23, "structure_is_from": "our own calculations"}, {"formula": "BiSCl", "space_group": "Pnma", "share_of_atoms": 0.273, "formation_energy_eV_per_atom": -0.831, "structure_is_from": "the Materials Project"}], "energy_above_that_mixture_meV_per_atom": 43}, "notes_on_the_results": {"notes": ["DFT reaches this structure both by itself and after a learned potential has taken the relaxation's first steps. No distortion of lower symmetry was looked for, except any that an order of spins or orbitals brings, so the crystal may be unstable against one.", "Through its 1 S and 5 Cl, Bi shares edges with 4 Bi.", "The strongest bonds, judged by their lengths, form layers, and the shortest contact between those is Cl–Cl at 3.62 Å.", "No moments survive from a start with parallel spins.", "The band gap is indirect, from K to A. The least direct gap lies at A."]}, "run_times": {"relaxation_and_ground_state": ["The learned potential PET-MAD, first guess at the structure, which DFT may not use (11 atoms): 15 s on 4 vCPUs (AMD EPYC).", "r²SCAN+rVV10 single point, 3 runs (11 atoms, 36 k-points): from 11 s to 20 s (spin-polarised) on 4 vCPUs (AMD EPYC), summing to 44 s.", "r²SCAN+rVV10 relaxation, 3 runs (11 atoms): from 18 s (18 k-points, 6 steps) to 24 s (36 k-points, 7 steps) on 4 vCPUs (AMD EPYC), summing to 63 s.", "r²SCAN+rVV10 relaxation (11 atoms, 144 k-points, 2 steps): 8 s on 16 vCPUs (Intel Xeon).", "r²SCAN+rVV10 single point with band energies (11 atoms, 36 k-points, bands at 52 k-points): 7 s on 16 vCPUs (AMD EPYC).", "r²SCAN+rVV10 single point with band energies, 2 runs (11 atoms, 36 k-points): 8 s (bands at 6 k-points) and 25 s (bands at 30 k-points) on 4 vCPUs.", "r²SCAN+rVV10+SOC single point with band energies, 2 runs (11 atoms, 36 k-points): 8 s (bands at 10 k-points) and 11 s (with a search for the band edges over many further k-points) on 16 vCPUs (AMD EPYC).", "Together these used 19 vCPU-minutes."]}}